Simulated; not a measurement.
{"guest": "O", "face": "Ru(10-10)", "about": "O on the face and between the atoms under it. That bears on whether it gathers at the face of a growing film of Ru, or is buried in it.", "coverage": "1 O atom in the cell, or 1.4 on each nm²", "method": "Plane-wave PAW DFT in VASP 6.6.1, with its usual datasets at 450 eV. rev-vdW-DF2 made the structures, from the proposals of the learned potential PET-MAD. RPBE, BEEF-vdW and r²SCAN+rVV10 are single points on those, with all lengths scaled to each one's own lattice. The face is an ideal one, in a small cell with no other defect, and energies are electronic unless they say otherwise. The slab is Ru60, 10.0 Å thick with its lowest 18 atoms held, in a cell of 0.69 nm² by 23.7 Å. Its k-mesh is 3×3 for structures and 4×4 shifted for energies, which are extrapolated from a Gaussian smearing of 0.2 eV, and have a dipole correction. The slab's runs have no spin, and each state was tested for a magnet from one start in rev-vdW-DF2. Against rev-vdW-DF2's, lengths are +0.9% in RPBE, +0.8% in BEEF-vdW, -0.3% in r²SCAN+rVV10. A depth is measured from the surface that a ball of radius 4 Å traces as it rolls over the film's nuclei. An atom is on the face where that is negative, shallow down to 2.15 Å, and deep from there to 4.3 Å.", "search": "PET-MAD relaxed 116 starts of the atom, on the face and under it, and found 11 minima that leave the other atoms on their sites. DFT relaxed the lowest few of each zone, and also started in up to three shallow holes where PET-MAD has no minimum. A zone's state is the lowest that ended there. Any structure in which whole planes of the film had slid was set aside, even if lower, since these values are for the unfaulted film. PET-MAD then tried 19 bands between near minima, and 48 pushes of the atom. A top is the highest saddle that DFT converged on the lowest route that was found between two states, and was followed down on both sides. A route may begin at any site on the face whose depth is less than −0.8 Å, since moves along the face are taken to be easier. A lower state or route may exist, and a hop this near the face needn't have the bulk's barrier.", "known_errors": ["Our check against measurements, mostly quoted ones, had only lone atoms in pure metals, with no halogen and only two on a lattice site. It added the interstitials' zero-point energies. For the deepest H's energy against the enthalpy of solution in the bulk, in 14 cases (H), rev-vdW-DF2 was off by a mean 0.11 eV (24% of their mean size), and by 21% in the changes between them, which met our mark. The first figure is 42% in RPBE, 52% in BEEF-vdW and 23% in r²SCAN+rVV10. For the face's state against the deepest, beside the enthalpy of segregation, in 15 cases (C, S, Si and H), rev-vdW-DF2 was off by a mean 0.29 eV (23% of their mean size), and by 56% in the changes between them, which missed our mark. The first figure is 25% in RPBE, 25% in BEEF-vdW and 30% in r²SCAN+rVV10. Those on a lattice site were off by 0.70 eV (50%) and 0.75 eV (79%), against measurements that we had marked beforehand as weak.", "For the barriers against measured ones, most of which are of diffusion in the bulk and were set beside the inner hop's, in 15 cases (C, H, N and O), rev-vdW-DF2 was off by a mean 0.24 eV (18% of their mean size), and by 34% in the changes between them, which missed our mark. The first figure is 17% in RPBE, 19% in BEEF-vdW and 19% in r²SCAN+rVV10.", "In random samples, the differences between a case's states and tops moved by a mean 0.01 eV (1% of their mean size) and at most 0.10 eV, in 174 cases, with two more k-points each way in rev-vdW-DF2. Lone atoms' formation energies then moved by a mean 0.01 eV (1% of their mean size) and at most 0.14 eV, in 171 cases. The Bader charges' grid wasn't tested.", "Our DFT code, a second code with its own datasets, differed on the energies between states and tops by a mean 0.02 eV (1% of their mean size) and at most 0.14 eV, in 122 cases, and in r²SCAN+rVV10 by a mean 0.02 eV (1% of their mean size) and at most 0.15 eV, in 122 cases. It didn't repeat the formation energies.", "On lattice sites, a larger slab moved those differences in rev-vdW-DF2 by a mean 0.11 eV (13% of their mean size) and at most 0.53 eV, in 18 cases, and the formation energies by a mean 0.09 eV (5% of their mean size) and at most 0.59 eV, in 20 cases.", "Between the atoms, a larger slab moved those differences in rev-vdW-DF2 by a mean 0.08 eV (4% of their mean size) and at most 0.37 eV, in 9 cases, and the formation energies by a mean 0.05 eV (4% of their mean size) and at most 0.20 eV, in 9 cases.", "With three times the starts, on the same potential, 1 of 119 states and 1 of 15 tops were new or over 0.05 eV lower."], "states": {"on the face": {"formation_energy_eV": {"from": "H2O less H2, in the gas", "rev-vdW-DF2": -0.48, "RPBE": -0.07, "BEEF-vdW": -0.27, "r²SCAN+rVV10": -0.47, "range": "0.41 eV, 127% of their mean size", "signs": "agree"}, "in_rev-vdW-DF2": {"depth_Å": -1.62, "height_over_the_clean_face's_outermost_atoms_Å": 1.08, "nearest_neighbours_Å": {"Ru": [2.02, 2.02, 2.04]}, "bader_charge_e": -0.83, "largest_move_of_a_film_atom_Å": 0.06, "strain_energy_of_the_film_without_its_guests_on_the_structures_mesh_eV": 0.08, "wavenumbers_cm-1": "306 314 514", "it_and_its_neighbours_Å": "O 0.00 0.00 1.08; Ru -1.35 -1.09 0.05; Ru 1.35 -1.09 0.05; Ru 0.00 1.08 -0.66"}}, "shallow": {"formation_energy_eV": {"from": "H2O less H2, in the gas", "rev-vdW-DF2": 3.2, "RPBE": 3.68, "BEEF-vdW": 3.37, "r²SCAN+rVV10": 3.24, "range": "0.48 eV, 14% of their mean size", "signs": "agree"}, "energy_over_that_on_the_face_eV": {"rev-vdW-DF2": 3.68, "RPBE": 3.75, "BEEF-vdW": 3.65, "r²SCAN+rVV10": 3.71, "range": "0.10 eV, 3% of their mean size", "signs": "agree"}, "in_rev-vdW-DF2": {"depth_Å": 0.4, "height_over_the_clean_face's_outermost_atoms_Å": -1.04, "nearest_neighbours_Å": {"Ru": [1.92, 1.92, 1.97, 2.06]}, "bader_charge_e": -0.92, "largest_move_of_a_film_atom_Å": 0.54, "strain_energy_of_the_film_without_its_guests_on_the_structures_mesh_eV": 2.21, "wavenumbers_cm-1": "474 513 614", "it_and_its_neighbours_Å": "O 0.00 0.00 -1.04; Ru 1.68 0.61 -0.32; Ru -1.68 0.61 -0.33; Ru 0.00 -1.72 -0.08; Ru 0.00 0.36 -3.07"}}, "deep": {"formation_energy_eV": {"from": "H2O less H2, in the gas", "rev-vdW-DF2": 3.56, "RPBE": 4.0, "BEEF-vdW": 3.72, "r²SCAN+rVV10": 3.6, "range": "0.44 eV, 12% of their mean size", "signs": "agree"}, "energy_over_that_on_the_face_eV": {"rev-vdW-DF2": 4.04, "RPBE": 4.07, "BEEF-vdW": 3.99, "r²SCAN+rVV10": 4.07, "range": "0.08 eV, 2% of their mean size", "signs": "agree"}, "in_rev-vdW-DF2": {"depth_Å": 2.6, "height_over_the_clean_face's_outermost_atoms_Å": -3.01, "nearest_neighbours_Å": {"Ru": [1.89, 1.91, 1.92, 1.92]}, "bader_charge_e": -0.92, "largest_move_of_a_film_atom_Å": 0.37, "strain_energy_of_the_film_without_its_guests_on_the_structures_mesh_eV": 2.05, "wavenumbers_cm-1": "603 624 716", "it_and_its_neighbours_Å": "O 0.00 0.00 -3.01; Ru 0.00 -1.89 -2.96; Ru 0.00 0.72 -4.77; Ru 1.52 0.73 -2.08; Ru -1.52 0.73 -2.08"}}}, "barriers": {"rates": "By transition-state theory for one atom, at kT/h over the highest in free energy of the top and the two states, with no tunnelling or count of equivalent paths. Only that atom vibrates, harmonically and as in rev-vdW-DF2, with modes under 50 cm⁻¹ raised to that. At a top it has the two modes across its own motion.", "°C": [200, 300, 400], "from the face to the shallow state": {"route": "PET-MAD's route has 1 saddle.", "inward": {"barrier_eV": {"rev-vdW-DF2": 3.79, "RPBE": 3.8, "BEEF-vdW": 3.69, "r²SCAN+rVV10": 3.83, "range": "0.14 eV, 4% of their mean size"}, "rev-vdW-DF2_zero_point_change_to_the_top_eV": 0.01, "rev-vdW-DF2_prefactor_at_300_°C_per_s": "4.2e+12", "log10_rate_constant_per_s": {"rev-vdW-DF2": [-27.8, -20.7, -15.8], "RPBE": [-27.9, -20.9, -15.9], "BEEF-vdW": [-26.8, -19.9, -15.1], "r²SCAN+rVV10": [-28.3, -21.1, -16.1], "range": [1.5, 1.2, 1.0]}}, "outward": {"barrier_eV": {"rev-vdW-DF2": 0.11, "RPBE": 0.05, "BEEF-vdW": 0.05, "r²SCAN+rVV10": 0.12, "range": "0.07 eV, of values near zero"}, "rev-vdW-DF2_zero_point_change_to_the_top_eV": -0.02, "rev-vdW-DF2_prefactor_at_300_°C_per_s": "7.8e+12", "log10_rate_constant_per_s": {"rev-vdW-DF2": [11.9, 12.1, 12.3], "RPBE": [12.5, 12.6, 12.7], "BEEF-vdW": [12.6, 12.7, 12.7], "r²SCAN+rVV10": [11.8, 12.0, 12.2], "range": [0.8, 0.7, 0.5]}}, "top_in_rev-vdW-DF2": {"depth_Å": 0.12, "height_over_the_clean_face's_outermost_atoms_Å": -0.73, "nearest_neighbours_Å": {"Ru": [1.9, 1.9, 1.93, 2.32]}, "bader_charge_e": -0.94, "largest_move_of_a_film_atom_Å": 0.52, "strain_energy_of_the_film_without_its_guests_on_the_structures_mesh_eV": 2.24, "wavenumbers_cm-1": "547 668", "it_and_its_neighbours_Å": "O 0.00 0.00 -0.73; Ru 1.69 0.81 -0.41; Ru -1.70 0.80 -0.45; Ru -0.02 -1.78 0.01; Ru -0.02 0.50 -3.00"}, "minima_on_its_two_sides_in_rev-vdW-DF2": {"outer": {"is": "on the face", "depth_Å": -1.44, "eV_against_the_top_on_the_structures_mesh": -3.6}, "inner": {"is": "shallow", "depth_Å": 0.4, "eV_against_the_top_on_the_structures_mesh": -0.12}}}, "from the shallow state to the deep state": {"route": "PET-MAD's route has 4 saddles, of which DFT tried the highest 2. DFT tried the tops of 2 routes.", "inward": {"no_single_barrier_or_rate": "In rev-vdW-DF2 on the structures' mesh, the route passes a minimum 3.48 eV under this state, at a depth of -1.4 Å, from which it has to climb 5.32 eV. That minimum would hold the atom, and the top's height wouldn't give the time that this way takes.", "top_over_this_state_eV": {"rev-vdW-DF2": 1.82, "RPBE": 1.73, "BEEF-vdW": 1.71, "r²SCAN+rVV10": 1.93, "range": "0.22 eV, 12% of their mean size"}}, "outward": {"no_single_barrier_or_rate": "In rev-vdW-DF2 on the structures' mesh, the route passes a minimum 3.84 eV under this state, at a depth of -1.4 Å, from which it has to climb 3.60 eV. That minimum would hold the atom, and the top's height wouldn't give the time that this way takes.", "top_over_this_state_eV": {"rev-vdW-DF2": 1.45, "RPBE": 1.41, "BEEF-vdW": 1.37, "r²SCAN+rVV10": 1.57, "range": "0.20 eV, 14% of their mean size"}}, "top_in_rev-vdW-DF2": {"depth_Å": 2.36, "height_over_the_clean_face's_outermost_atoms_Å": -2.96, "nearest_neighbours_Å": {"Ru": [1.88, 1.89, 1.89]}, "bader_charge_e": -0.92, "largest_move_of_a_film_atom_Å": 0.49, "strain_energy_of_the_film_without_its_guests_on_the_structures_mesh_eV": 2.25, "wavenumbers_cm-1": "617 710", "it_and_its_neighbours_Å": "O 0.00 0.00 -2.96; Ru 0.00 1.62 -2.01; Ru 1.55 -1.08 -3.07; Ru -1.55 -1.08 -3.07"}, "minima_on_its_two_sides_in_rev-vdW-DF2": {"outer": {"is": "shallow", "depth_Å": 1.59, "eV_against_the_top_on_the_structures_mesh": -1.77}, "inner": {"is": "deep", "depth_Å": 3.16, "eV_against_the_top_on_the_structures_mesh": -1.15}}}}, "run_times": ["rev-vdW-DF2 single points on a crystal at several volumes in VASP (2 atoms): 370 s on 16 vCPUs (AMD EPYC).", "RPBE single points on a crystal at several volumes in VASP (2 atoms): 45 s on 16 vCPUs (AMD EPYC).", "BEEF-vdW single points on a crystal at several volumes in VASP (2 atoms): 384 s on 16 vCPUs (AMD EPYC).", "r²SCAN+rVV10 single points on a crystal at several volumes in VASP (2 atoms): 132 s on 16 vCPUs (AMD EPYC).", "a search with the learned potential PET-MAD, 6 runs (60 to 61 atoms): 13 to 1,462 s each on 16 vCPUs (AMD EPYC).", "rev-vdW-DF2 relaxation of a slab in VASP, with the learned potential PET-MAD choosing the steps, 11 runs (60 to 61 atoms): 818 to 3,713 s each on 16 vCPUs (AMD EPYC, Intel Xeon).", "rev-vdW-DF2 single point on a slab in VASP, with Bader's charges by critic2, 9 runs (60 to 61 atoms): 673 to 1,954 s each on 16 vCPUs (AMD EPYC, Intel Xeon).", "RPBE, BEEF-vdW and r²SCAN+rVV10 single points on a slab in VASP, 6 runs (60 to 61 atoms): 2,669 to 4,958 s each on 16 vCPUs (AMD EPYC, Intel Xeon).", "rev-vdW-DF2 test for spin in VASP (60 atoms): 1,815 s on 16 vCPUs (AMD EPYC).", "rev-vdW-DF2 test for spin, force constants of a guest, and single point without it in VASP, 5 runs (61 atoms): 3,509 to 15,380 s each on 16 vCPUs (AMD EPYC, Intel Xeon).", "rev-vdW-DF2 search for a saddle in VASP, with the learned potential PET-MAD choosing the steps, 4 runs (61 atoms): 2,399 to 3,438 s each on 16 vCPUs (AMD EPYC).", "rev-vdW-DF2 relaxations from a saddle's two sides in VASP, with the learned potential PET-MAD choosing the steps, 2 runs (61 atoms): 5,737 to 6,472 s each on 16 vCPUs (AMD EPYC, Intel Xeon).", "rev-vdW-DF2 relaxation of a molecule, and its single points in four functionals, in VASP, 2 runs (2 to 3 atoms): 132 to 209 s each on 16 vCPUs (AMD EPYC)."]}